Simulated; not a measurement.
{"formula": "LiPu4O12", "space_group": "C2/m", "property": "relaxed structure and formation energy", "method": {"name": "r²SCAN", "program": "dft", "known_error": "On compounds of Pa to Cm in our tests, with or without rVV10, it missed over 50 measured formation enthalpies by 0.07 to 0.08 eV per atom and 147 volumes by 2.2% on average."}, "notes": ["A learned potential took the relaxation's first steps, and DFT finished it. No distortion of lower symmetry was looked for, except any that an order of spins or orbitals brings, so the crystal may be unstable against one.", "The values with spin–orbit coupling rest on a further run, with no atom moved and the spins started along c. All the others leave it out. With Pa to Cm we haven't tested the coupling's effect on the formation energy against measurement, and it can differ much between functionals and between programs.", "The hull is built from a list of measured and predicted phases of these elements, in the same method. Most of those were relaxed by a learned potential and then loosely by DFT, which in a few left the potential's cell as it was.", "In our tests the cohesive energies of Th to Cm missed by up to 1 eV per atom.", "The density takes Pu's mass number as 244.", "A label such as Pu1 counts that element's sites, in the structure's order.", "The formation energy is relative to bcc Li, distorted δ-Pu (not its usual form, antiferromagnetic in r²SCAN, unlike the real metal) and O₂ molecules.", "Our list of phases has no other structure of this formula, so none was compared.", "A partly filled 5f shell has several states in r²SCAN, and a calculation can end in one that is up to 0.1 eV per atom above the lowest, with another gap and another ranking of the magnetic orders. An order of the 5f electrons can distort a crystal far more here than it really does: in our tests it strained a cubic one by 3.5%.", "The moments on plutonium are the spins alone, without the orbital moment, which opposes the spin and is usually as large or larger. The real moments on plutonium, and their order, may be quite different, or they may vanish.", "Plutonium has no stable isotope, so this crystal is radioactive.", "r²SCAN can give a metal moments that are too large, or that the real one lacks, and can choose the wrong order."], "caution": "Some of these results are doubtful; see the notes after them.", "values": {"formation_energy_eV_per_atom": -2.639, "energy_above_hull_meV_per_atom": 102, "cohesive_energy_eV_per_atom": 5.5, "band_gap_eV": 0.0, "states_at_fermi_level_per_eV_per_atom": 0.09, "unenhanced_sommerfeld_coefficient_mJ_per_K2_per_mol_of_atoms": 0.22, "density_g_per_cm3": 7.5, "volume_Å3_per_atom": 15.31, "magnetic_order": "ferromagnetic", "kind_of_order_is_decided_in_this_method": true, "net_moment_μB_per_formula_unit": 9.0, "formation_energy_with_spin_orbit_eV_per_atom": -2.726, "band_gap_with_spin_orbit_eV": 0.0, "states_at_fermi_level_with_spin_orbit_per_eV_per_atom": 0.16, "dimensions_of_bonding": 3, "is_polar": false, "nearest_neighbours_Å": {"Pu–O": 1.83, "Li–O": 2.03}, "neighbours": {"Li": "4 O (2 at 2.03 and 2 at 2.22 Å) [LiO₄ square]", "Pu1": "6 O (2 at 1.86, 2 at 2.13 and 2 at 2.39 Å, the nearest two 180° apart) [PuO₆ octahedron, uneven bonds]", "Pu2": "6 O (2 at 1.83, 2 at 2.11 and 2 at 2.32 Å, the nearest two 180° apart) [PuO₆ octahedron, uneven bonds, angles 86 to 94°]", "O1 and O2": "1 Li at 2.03 to 2.22 Å and 2 Pu at 2.11 to 2.13 Å", "O3 and O4": "2 Pu (1 at 1.83 to 1.86 and 1 at 2.32 to 2.39 Å) (148 to 149° apart)"}, "shortest_distances_of_other_pairs_Å": {"Li–Pu": 3.43, "Pu–Pu": 3.97}, "lowest_mixture_of_other_formulas": [{"formula": "PuO2", "space_group": "Fm-3m", "share_of_atoms": 0.618, "formation_energy_eV_per_atom": -3.581, "structure_is_from": "the Materials Project"}, {"formula": "Li2PuO4", "space_group": "Pnma", "share_of_atoms": 0.206, "formation_energy_eV_per_atom": -2.549, "structure_is_by_analogy": true}, {"formula": "O2", "space_group": "C2/m", "share_of_atoms": 0.176, "formation_energy_eV_per_atom": -0.028, "structure_is_from": "the Materials Project"}], "energy_above_that_mixture_meV_per_atom": 102}, "structure": {"cell": {"a": 11.174, "b": 7.949, "c": 8.083, "beta": 133.53}, "sites": [["Li", "2a", 0, 0, 0], ["Pu", "4e", 0.25, 0.25, 0], ["Pu", "4f", 0.25, 0.25, 0.5], ["O", "4i", 0.1799, 0, 0.996], ["O", "4i", 0.1824, 0, 0.3782], ["O", "8j", 0.0341, 0.3037, 0.3314], ["O", "8j", 0.2127, 0.3073, 0.1851]], "relaxed_in": "r²SCAN", "before_relaxation": {"source": "a calculated one from the Alexandria database", "space_group": "Immm", "cell": {"a": 8.008, "b": 8.082, "c": 8.09}, "sites": [["Li", "2a", 0, 0, 0], ["Pu", "8k", 0.25, 0.25, 0.25], ["O", "8l", 0, 0.1903, 0.1939], ["O", "8m", 0.2961, 0, 0.2711], ["O", "8n", 0.2987, 0.2341, 0]]}}, "notes_on_the_results": {"notes": ["The states at the Fermi level are averaged over about 0.1 eV. Its bands overlap so little that this average may be what gives it most of them, so they and the Sommerfeld coefficient are only rough.", "The crystal's relaxation began in space group Immm with 17 atoms in the primitive cell, and didn't keep that symmetry.", "Through its 4 O, Li shares corners with 8 Pu. Through its 6 O, each Pu shares corners with 2 Li and 6 Pu (Pu–O–Pu 138 to 149°).", "It has no gap, as the valence and conduction bands overlap, by at least 0.09 eV. r²SCAN puts the filled 5f levels of plutonium too high and the empty ones too low, which can close a gap, and then makes its magnetic order unreliable. Such salts are usually insulators, so the real crystal may well have a gap.", "With spin–orbit coupling it has no gap, as the valence and conduction bands, of both spins together, overlap by at least 0.08 eV. Without it there is none, as they overlap by at least 0.09 eV. The two overlaps come from different k-points, so a change in them needn't all be the coupling's."]}, "run_times": {"relaxation_and_ground_state": ["The learned potential PET-OMat, first guess at the structure, which DFT may not use (17 atoms): 13 s on 4 vCPUs (AMD EPYC).", "r²SCAN single point, 4 runs (17 atoms): from 43 s (108 k-points, light settings) to 2.3 min (108 k-points, spin-polarised, light settings) on 4 vCPUs (Intel Xeon), summing to 5.8 min.", "r²SCAN single point, 44 runs (spin-polarised): from 22 s (17 atoms, 108 k-points, light settings) to 13 min (34 atoms, 96 k-points, light settings) on 16 vCPUs, summing to 95 min.", "r²SCAN single point (68 atoms, 36 k-points, spin-polarised, light settings): 8.0 min on 32 vCPUs (Intel Xeon).", "r²SCAN relaxation, 7 runs (spin-polarised): from 2.1 min (17 atoms, 192 k-points, 8 steps) to 45 min (34 atoms, 96 k-points, 17 steps) on 16 vCPUs, summing to 89 min.", "r²SCAN relaxation, 2 runs (17 atoms, 192 k-points, spin-polarised): 27 min (18 steps) and 31 min (21 steps) on 32 vCPUs (Intel Xeon).", "r²SCAN relaxation, with its SCF unconverged, 2 runs (17 atoms, 192 k-points, spin-polarised): 89 s to 3.2 min each on 16 vCPUs.", "r²SCAN single point with band energies, 4 runs (17 atoms, 360 k-points, spin-polarised): from 76 s (bands at 62 k-points) to 3.0 min (bands at 39 k-points) on 16 vCPUs, summing to 9.2 min.", "r²SCAN single point with density of states (17 atoms, 80 k-points, 640-point k-mesh for the density of states, spin-polarised): 60 s on 16 vCPUs (Intel Xeon).", "r²SCAN+SOC single point with density of states (17 atoms, 80 k-points, 640-point k-mesh for the density of states): 5.3 min on 16 vCPUs (AMD EPYC).", "r²SCAN+SOC single point with band energies (17 atoms, 80 k-points, bands at 18 k-points): 2.9 min on 16 vCPUs (AMD EPYC).", "Together these used 91 vCPU-hours."]}}